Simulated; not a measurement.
{"formula": "LiHgSnI3", "space_group": "P2_1/m", "property": "Bader charges", "method": {"name": "r²SCAN+rVV10, with Bader's analysis of the density", "program": "our DFT code", "known_error": "In our tests on over 100 crystals, our DFT code's and VASP's mean charges of an element differed by 0.01 e in the median, and by about 0.3 e at most, in perchlorates, where our DFT code's match a calculation with all the electrons."}, "notes": ["Sites are numbered by element in the order of the structure's list, and are given only where an element's atoms differ by 0.05 e or more.", "A Bader charge is not an oxidation state: in a salt it's usually smaller, and in an alloy it also counts how the atoms share the space.", "Our own script averages the atoms' charges, and gives any maximum of the density on a bond between two like atoms of a non-metal or metalloid to those atoms.", "The values leave out spin–orbit coupling.", "The remaining notes are on the crystal's structure and ground state.", "The gap of a halide in r²SCAN+rVV10 is typically 25 to 35% too narrow, by our tests.", "With spin–orbit coupling a gap in r²SCAN+rVV10 is usually too narrow, so it needn't be nearer the real one than the gap without."], "caution": "The crystal's structure or ground state is in some doubt; see the notes after the results.", "structure": {"cell": {"a": 9.629, "b": 4.484, "c": 10.613, "beta": 100.2}, "sites": [["Li", "2e", 0.0418, 0.25, 0.1344], ["Hg", "2e", 0.1671, 0.25, 0.7744], ["Sn", "2e", 0.6649, 0.25, 0.6303], ["I", "2e", 0.12, 0.25, 0.4035], ["I", "2e", 0.5657, 0.25, 0.33], ["I", "2e", 0.8021, 0.25, 0.9294]], "relaxed_in": "r²SCAN+rVV10", "starting_structure": "a calculated one from the Alexandria database"}, "values": {"mean_charges_e": {"Li": 0.9, "Hg": -0.07, "Sn": 0.96, "I": -0.6}, "charges_of_unlike_sites_e": {"I1": -0.55, "I2": -0.49, "I3": -0.76}, "mean_basin_volumes_Å3": {"Li": 4.2, "Hg": 40.4, "Sn": 25.1, "I": 47.9}}, "ground_state": {"method": "r²SCAN+rVV10", "program": "our DFT code", "energy_above_hull_meV_per_atom": 82, "magnetic_order": "none"}, "notes_on_the_results": {"notes": ["The basins leave out 5% of the cell, where the density is under 0.001 electrons per bohr³.", "The remaining notes are on the crystal's structure and ground state.", "The crystal's relaxation moved far from the starting structure."]}, "run_times": {"this_property": ["Our DFT code, r²SCAN+rVV10 single point with Bader charges (12 atoms, 90 k-points): 13 s on 16 vCPUs (Intel Xeon)."]}}